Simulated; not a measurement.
{"formula": "MgZnTe2", "space_group": "R3m", "property": "Seebeck coefficient against doping and temperature", "of": {"carriers": "electrons"}, "method": {"name": "Boltzmann equation at a constant relaxation time, on r²SCAN's bands with spin–orbit coupling and without rVV10", "program": "The DFT code and BoltzTraP2 26.3.1", "known_error": "In our only tests with gaps over 1 eV in r²SCAN, on three oxides and TiCoSb, whose gaps reach 2.2 eV, it fell short of all 14 measured coefficients, typically by a third."}, "notes": ["BoltzTraP2 interpolated the bands from 136 k-points that symmetry leaves distinct, and misses further points near the edges by about 1 meV.", "Each mass is that of one parabolic band with as many electrons and the same conductivity or Seebeck coefficient.", "The values without an axis are for grains of all orientations side by side.", "While one sign of carrier conducts, the coefficient depends on how the relaxation time changes with energy, and not on its length. The second set of values has scattering in proportion to the density of states, which in doped crystals missed measurements by more, nearly always falling short, and sometimes had the wrong sign.", "Doping only moves the Fermi level in the static crystal's bands, which is crude at 10²¹ per cm³. Phonon drag and polarons are left out, and whether the crystal can be so doped or so heated isn't calculated.", "The remaining notes are on the crystal's structure and ground state.", "The gap in r²SCAN+rVV10 is typically 20 to 30% too narrow, by our tests.", "With spin–orbit coupling a gap in r²SCAN+rVV10 is usually too narrow, so it needn't be nearer the real one than the gap without."], "caution": "Some of these results are doubtful; see the notes after them.", "values": {"net_doping_per_cm3": [1e+18, 1e+19, 1e+20, 1e+21], "seebeck_coefficient_microvolt_per_K": {"300 K": [-253, -94, -28, null], "600 K": [-345, -164, -59, null], "900 K": [-406, -219, -97, null]}, "seebeck_coefficient_with_scattering_by_density_of_states_microvolt_per_K": {"300 K": [-202, -57, -3, null], "600 K": [-286, -110, -8, null], "900 K": [-338, -152, -18, null]}, "seebeck_coefficient_by_axis_microvolt_per_K": {"a": {"300 K": [-254, -95, -29, null], "600 K": [-347, -166, -62, null], "900 K": [-409, -222, -99, null]}, "c": {"300 K": [-249, -90, -20, null], "600 K": [-337, -155, -44, null], "900 K": [-393, -205, -86, null]}}, "conductivity_over_relaxation_time_1e18_per_ohm_m_s": {"300 K": [0.18, 1.7, 12, null], "600 K": [0.17, 1.6, 12, null], "900 K": [0.15, 1.5, 11, null]}, "conductivity_over_relaxation_time_by_axis_1e18_per_ohm_m_s": {"a": {"300 K": [0.22, 2.0, 15, null], "600 K": [0.2, 1.9, 15, null], "900 K": [0.19, 1.8, 14, null]}, "c": {"300 K": [0.12, 1.0, 5.7, null], "600 K": [0.1, 0.94, 5.5, null], "900 K": [0.089, 0.83, 5.3, null]}}, "undoped_seebeck_coefficient_microvolt_per_K": {"900 K": -606}, "undoped_seebeck_coefficient_with_scattering_by_density_of_states_microvolt_per_K": {"900 K": -923}, "undoped_seebeck_coefficient_by_axis_microvolt_per_K": {"a": {"900 K": -627}, "c": {"900 K": -521}}, "undoped_conductivity_over_relaxation_time_1e18_per_ohm_m_s": {"900 K": 0.00015}, "undoped_conductivity_over_relaxation_time_by_axis_1e18_per_ohm_m_s": {"a": {"900 K": 0.00018}, "c": {"900 K": 9e-05}}, "undoped_carriers_of_each_sign_per_cm3": {"900 K": 780000000000000.0}, "fermi_level_above_the_conduction_band_bottom_eV": {"300 K": [-0.01, 0.1, 0.4, null], "600 K": [-0.07, 0.08, 0.38, null], "900 K": [-0.17, 0.03, 0.36, null]}, "conductivity_mass_in_electron_masses": {"300 K": [0.15, 0.17, 0.24, null], "600 K": [0.17, 0.18, 0.24, null], "900 K": [0.18, 0.19, 0.25, null]}, "seebeck_mass_in_electron_masses": {"300 K": [0.15, 0.16, 0.2, null], "600 K": [0.16, 0.16, 0.22, null], "900 K": [0.17, 0.17, 0.25, null]}, "highest_power_factor_over_relaxation_time_1e10_W_per_m_K2_s": {"300 K": 1.6, "600 K": 5.3, "900 K": 16}, "doping_at_that_power_factor_per_cm3": {"300 K": 5e+18, "600 K": 2e+20, "900 K": 2e+20}, "seebeck_coefficient_at_that_power_factor_microvolt_per_K": {"300 K": -134, "600 K": -55, "900 K": -91}, "with_a_coefficient_of_at_least_100_microvolt_per_K": {"highest_power_factor_over_relaxation_time_1e10_W_per_m_K2_s": {"600 K": 4.4, "900 K": 10}, "doping_at_that_power_factor_per_cm3": {"600 K": 2e+19, "900 K": 9e+19}, "seebeck_coefficient_at_that_power_factor_microvolt_per_K": {"600 K": -132, "900 K": -100}}, "gap_of_these_bands_eV": 1.65}, "structure": {"cell": {"a": 4.413, "c": 21.85}, "sites": [["Mg", "3a", 0, 0, 0], ["Zn", "3a", 0, 0, 0.4994], ["Te", "3a", 0, 0, 0.1277], ["Te", "3a", 0, 0, 0.6202]], "relaxed_in": "r²SCAN+rVV10", "starting_structure": "a calculated one from the Alexandria database"}, "ground_state": {"method": "r²SCAN+rVV10", "program": "dft", "energy_above_hull_meV_per_atom": 24, "magnetic_order": "none"}, "notes_on_the_results": {"notes": ["The bands have a gap of 1.65 eV, against a gap of 1.92 eV without spin–orbit coupling.", "Within 0.3 eV of their bottom, the conduction bands have minima at Γ (one valley).", "The undoped values hang on the gap, and the coefficient above all on the assumption that electrons and holes have the same relaxation time. At 900 K they hold only for a perfect crystal, since a real one's defects can outnumber so few carriers. At 900 K the coefficient can be tens of μV/K off, since the sums count no state over 18 kT from the Fermi level. At 300 and 600 K the gap is too wide for the sums to give them.", "A null Seebeck coefficient at one doping is where the Fermi level would lie over 0.5 eV beyond the gap, which wasn't calculated.", "The highest power factor is sought among the dopings of 10¹⁷ to 10²¹ per cm³ that give the coefficient the carriers' own sign, and leave the Fermi level within 0.5 eV of the gap. At 600 and 900 K it is still rising at one of those limits. At 600 and 900 K its coefficient is under 100 μV/K in size, so the carriers' own conduction of heat would leave a poor thermoelectric.", "The remaining notes are on the crystal's structure and ground state.", "Another structure of this formula, one from Alexandria in space group I-42d, lies 9 meV per atom below the crystal."]}, "run_times": {"this_property": ["r²SCAN single point, 2 runs (4 atoms): 5 s (108 k-points) and 7 s (338 k-points) on 4 vCPUs (AMD EPYC).", "r²SCAN single point with band energies, 2 runs (4 atoms, 108 k-points): 6 s (bands at 3 k-points) and 9 s (bands at 68 k-points) on 4 vCPUs (AMD EPYC).", "r²SCAN+SOC single point with band energies, 3 runs (4 atoms, 108 k-points): from 11 s (bands at 12 k-points) to 16 s (bands at 40 k-points) on 4 vCPUs, summing to 42 s.", "r²SCAN+SOC single point with band energies (4 atoms, 108 k-points, bands at 70 k-points): 8 s on 16 vCPUs (AMD EPYC).", "BoltzTraP2, band interpolation and Boltzmann transport (4 atoms, 14 bands, 136 irreducible k-points): 15 s on 4 vCPUs (Intel Xeon).", "BoltzTraP2, band interpolation and search for valleys (4 atoms, 14 bands, 136 irreducible k-points): 11 s on 4 vCPUs (Intel Xeon).", "Together these used 8.5 vCPU-minutes."]}}